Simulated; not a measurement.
{"material": "amorphous SiO₂/largely crystalline HfO₂ with an oxide layer of 50% B and 50% Zr", "family": "dipole layers between amorphous silica and largely crystalline hafnia", "design": {"dopant": "B", "codopant": "Zr", "share": 50}, "added_cations_1e14_per_cm2": {"B": 3.63, "Zr": 3.63}, "method": "Learned potentials made this structure. NEP89 quenched the two films, and PET-MAD relaxed them, and then, with every mass set to 25 u, melted the middle of the stack at 5000 K, held it at 3200 K for 4.5 ps, cooled it to 1400 K in 9 ps and then to 100 K, and relaxed it. r²SCAN at 500 eV (PAW, Γ point, dipole correction) then relaxed it for up to 12 steps, towards 0.12 eV/Å. Atoms tagged 0 stayed where the potentials put them, and those tagged 2 moved as one body. The undoped stacks' and crystalline oxides' values were calculated beforehand in the DFT code, with the same PAW files. A threshold shift is the vacuum step of a blank, which is the same stack with a layer of HfO₂, less this stack's.", "check_against_measurements": "This method missed its check: for six elements, differences between mean shifts were 0.32 V off, where 0.25 was allowed and predicting no change gives 0.44. That supports a large change's direction, and not its size. The other quantities are unchecked. No measured shift was compared for B. No measured shift was compared for Zr.", "limits": "There is no silicon channel, gate metal or fixed charge, and the layer was put at the interface by hand. The potentials have no explicit long-range electrostatics. PET-MAD's energies favour large dipoles more than r²SCAN's do, so it probably exaggerates differences between layers. The slab's free faces can set its gap. The melt's height is fixed by an assumed volume for each oxide, which the added thickness mostly repeats.", "note": "This is one small glass. Its step scatters from glass to glass by 0.6 to 1.2 V, depending on the layer, so only the mean of many is a prediction. A state's shares are as the DFT code divides it among the atoms, and another division would give other shares.", "zero_of_the_shifts": "The blank only adds HfO₂ to HfO₂, which should shift nothing, yet its vacuum step lies 0.26 ± 0.05 V from that of the stack with no layer, for an unknown cause. So the zero of these shifts is unsure by about that much, and those from the blank were mostly more negative than the measured ones. This layer's mean shift is negative from the blank and positive from the stack with no layer, so the calculation doesn't show which way it moves a threshold.", "threshold_shift_of_all_cells_V": {"mean": -0.126, "standard_error": 0.064, "cells": 127, "mean_from_the_stack_with_no_layer": 0.138}, "r2SCAN": {"vacuum_step_hafnia_less_silica_eV": -1.237, "slab_gap_eV": 4.393, "highest_filled_state_shares": {"O": 0.96, "Si": 0.0, "Hf": 0.04, "Zr": 0.0, "B": 0.0}, "lowest_empty_state_shares": {"O": 0.41, "Si": 0.0, "Hf": 0.2, "Zr": 0.38, "B": 0.01}, "threshold_shift_V": -0.385, "largest_force_left_eV_per_angstrom": 0.111, "dopants": {"B": {"effective_coordination_number": 2.98, "oxygen_bond_angstrom": 1.373, "share_of_its_oxygens_on_Si": 0.1, "share_of_its_oxygens_on_Hf": 0.5}, "Zr": {"effective_coordination_number": 4.63, "oxygen_bond_angstrom": 2.038, "share_of_its_oxygens_on_Si": 0.06, "share_of_its_oxygens_on_Hf": 0.71}}, "Si_O_Si_bridges": 47, "oxygens_on_one_Si": 2, "O_O_bonds": 0}, "structure_from_the_learned_potentials": {"cell_angstrom": [10.5, 10.5, 29.0], "elements": "O Si O Si O O O Si Si Si Si O O O O O O O Si O O O O O O O O Si Si O O O Si Si Si Si O O O O O Si O Si Si O O Si O O O Si Si Si O O Si O O O O O O O O O O Si Si O O Si O O O O Hf O Hf O Hf O O O O O O O Hf O O O O Hf O Hf Hf Hf Hf Hf O O O O O O O O Hf Hf O O O O O O O O Hf Hf O O Hf O Hf O O Hf O Hf O Hf O O Hf O Hf O Hf Hf O Hf O O O O O O Zr Zr O B O Zr O O O O B O B B O O O Zr", "tags": "1110001101110111100011001101110100101100111100011110000000010000010000011221121111111212211212212211222212111121112221121222222221121121221211221111111111111111111111", "positions_angstrom": [[8.271, 5.716, 12.184], [3.082, 2.395, 12.03], [6.25, 2.456, 9.886], [8.991, 2.382, 6.426], [5.299, 9.043, 7.325], [9.316, 6.219, 5.34], [2.209, 1.244, 12.733], [8.258, 0.729, 11.744], [4.609, 7.704, 7.908], [1.991, 5.008, 11.386], [6.029, 2.434, 11.515], [2.107, 10.285, 10.5], [9.418, 9.768, 7.687], [2.596, 3.888, 12.402], [7.155, 5.292, 9.833], [2.702, 9.162, 12.942], [4.367, 5.128, 9.606], [3.86, 3.095, 8.213], [1.38, 1.75, 6.784], [6.755, 5.609, 5.332], [1.207, 9.475, 15.93], [4.546, 7.683, 9.546], [10.026, 8.776, 5.338], [5.055, 3.831, 6.073], [6.633, 3.831, 12.035], [8.56, 1.306, 10.225], [8.08, 2.36, 7.779], [4.371, 6.431, 10.577], [9.722, 6.026, 11.544], [10.015, 7.503, 12.116], [10.437, 7.407, 7.537], [6.731, 1.087, 12.059], [5.292, 5.45, 6.006], [2.692, 6.386, 6.356], [2.67, 0.91, 9.479], [8.342, 5.941, 8.965], [5.612, 6.287, 11.623], [9.663, 5.802, 9.926], [0.071, 2.704, 6.698], [8.96, 0.892, 5.721], [1.921, 4.469, 9.846], [1.904, 10.275, 12.111], [0.514, 5.195, 12.013], [9.879, 8.954, 11.473], [9.948, 10.167, 6.189], [8.339, 5.241, 7.524], [8.464, 3.611, 5.506], [7.416, 1.62, 9.077], [8.418, 9.616, 11.656], [0.341, 9.933, 12.288], [4.644, 2.312, 12.285], [4.161, 2.634, 6.691], [5.199, 0.071, 7.84], [8.218, 5.172, 5.906], [0.951, 0.298, 6.186], [2.693, 2.35, 6.019], [10.4, 7.28, 5.906], [2.547, 5.174, 7.45], [3.906, 0.121, 8.818], [10.293, 8.801, 9.916], [8.208, 7.57, 8.806], [5.4, 6.366, 7.372], [3.919, 6.022, 5.322], [6.625, 0.3, 8.547], [1.715, 1.569, 8.348], [2.995, 2.16, 10.436], [4.995, 1.237, 6.714], [9.597, 8.398, 8.537], [3.162, 4.442, 8.777], [3.12, 7.67, 7.25], [1.366, 6.71, 5.505], [6.894, 5.293, 11.44], [2.871, 2.762, 19.326], [1.808, 9.73, 23.673], [1.809, 6.232, 23.678], [2.806, 6.537, 14.644], [4.03, 4.599, 19.507], [1.807, 2.73, 23.674], [4.566, 0.569, 16.291], [8.119, 6.251, 19.562], [3.943, 0.996, 19.576], [1.521, 3.148, 16.086], [8.062, 2.582, 19.737], [0.232, 4.45, 18.255], [4.061, 1.871, 14.925], [4.213, 4.483, 21.664], [7.924, 4.302, 17.972], [9.463, 4.488, 21.663], [2.959, 7.981, 23.249], [6.594, 10.256, 16.285], [5.36, 9.647, 20.02], [9.467, 7.98, 21.664], [2.811, 6.232, 19.837], [2.956, 0.981, 23.246], [6.734, 0.983, 21.861], [9.234, 8.03, 19.602], [0.373, 9.73, 22.144], [5.624, 6.232, 22.148], [4.035, 7.929, 19.538], [6.648, 9.609, 18.358], [9.46, 0.987, 21.661], [1.488, 4.483, 21.859], [9.5, 9.734, 23.612], [9.498, 2.735, 23.614], [5.333, 6.246, 20.016], [9.501, 6.232, 23.62], [0.154, 9.72, 19.951], [2.832, 9.781, 19.748], [1.481, 9.712, 18.222], [9.213, 4.387, 19.556], [6.738, 4.484, 21.858], [0.09, 6.328, 20.014], [2.779, 4.921, 17.69], [0.048, 8.034, 18.032], [4.21, 0.982, 21.664], [7.06, 6.232, 23.677], [4.25, 9.733, 23.622], [4.154, 9.303, 15.582], [6.573, 2.838, 18.267], [8.205, 0.983, 23.246], [0.281, 0.974, 18.024], [4.25, 6.23, 23.617], [8.21, 7.981, 23.248], [1.493, 7.982, 21.858], [2.956, 4.48, 23.248], [7.057, 2.734, 23.675], [6.74, 7.981, 21.86], [5.62, 2.733, 22.148], [7.059, 9.731, 23.674], [9.339, 1.013, 19.522], [0.095, 2.663, 20.002], [5.621, 9.731, 22.149], [0.649, 6.221, 16.312], [8.102, 9.825, 19.751], [0.37, 2.733, 22.145], [7.988, 1.077, 17.597], [8.208, 4.483, 23.247], [1.484, 0.982, 21.857], [1.318, 2.749, 17.991], [0.372, 6.233, 22.148], [2.931, 0.703, 17.61], [1.342, 6.305, 18.357], [4.215, 7.988, 21.667], [4.247, 2.732, 23.616], [2.938, 6.352, 11.373], [8.072, 8.162, 17.841], [5.434, 0.875, 18.232], [9.531, 8.9, 15.15], [6.812, 6.178, 17.979], [2.656, 8.432, 14.777], [4.346, 4.207, 15.291], [4.756, 2.942, 15.455], [2.608, 7.973, 17.967], [2.496, 4.834, 15.682], [5.437, 4.582, 18.063], [8.089, 1.198, 15.126], [10.356, 0.604, 14.846], [7.788, 6.255, 16.213], [0.011, 9.842, 15.307], [5.493, 7.937, 18.062], [9.173, 1.059, 14.306], [7.61, 0.694, 16.3], [5.756, 2.505, 16.333], [5.333, 2.786, 19.972], [9.112, 1.372, 12.971], [9.416, 7.299, 16.321]]}, "structure_after_r2SCAN": {"cell_angstrom": [10.5, 10.5, 29.0], "elements": "O Si O Si O O O Si Si Si Si O O O O O O O Si O O O O O O O O Si Si O O O Si Si Si Si O O O O O Si O Si Si O O Si O O O Si Si Si O O Si O O O O O O O O O O Si Si O O Si O O O O Hf O Hf O Hf O O O O O O O Hf O O O O Hf O Hf Hf Hf Hf Hf O O O O O O O O Hf Hf O O O O O O O O Hf Hf O O Hf O Hf O O Hf O Hf O Hf O O Hf O Hf O Hf Hf O Hf O O O O O O Zr Zr O B O Zr O O O O B O B B O O O Zr", "tags": "1110001101110111100011001101110100101100111100011110000000010000010000011221121111111212211212212211222212111121112221121222222221121121221211221111111111111111111111", "positions_angstrom": [[8.277, 5.424, 12.138], [3.158, 2.295, 11.992], [6.367, 2.42, 9.928], [8.991, 2.382, 6.426], [5.299, 9.043, 7.325], [9.316, 6.219, 5.34], [2.262, 1.164, 12.693], [8.546, 0.861, 11.712], [4.609, 7.704, 7.908], [2.048, 4.953, 11.396], [6.1, 2.412, 11.537], [2.096, 10.255, 10.466], [9.418, 9.768, 7.687], [2.762, 3.834, 12.378], [7.133, 5.302, 9.814], [3.053, 9.162, 12.846], [4.362, 5.148, 9.605], [3.86, 3.095, 8.213], [1.38, 1.75, 6.784], [6.755, 5.609, 5.332], [1.745, 9.632, 15.729], [4.512, 7.705, 9.536], [10.026, 8.776, 5.338], [5.055, 3.831, 6.073], [6.247, 3.933, 12.009], [8.681, 1.277, 10.131], [8.08, 2.36, 7.779], [4.37, 6.459, 10.575], [9.706, 5.885, 11.53], [9.8, 7.388, 12.09], [10.437, 7.407, 7.537], [7.126, 1.387, 12.234], [5.292, 5.45, 6.006], [2.692, 6.386, 6.356], [2.66, 0.898, 9.47], [8.342, 5.941, 8.965], [5.65, 6.41, 11.579], [9.664, 5.733, 9.907], [0.071, 2.704, 6.698], [8.96, 0.892, 5.721], [1.931, 4.447, 9.852], [2.058, 10.164, 12.086], [0.563, 5.15, 12.018], [9.939, 8.87, 11.514], [9.948, 10.167, 6.189], [8.339, 5.241, 7.524], [8.464, 3.611, 5.506], [7.472, 1.586, 9.066], [8.597, 9.741, 11.745], [0.583, 9.584, 12.373], [4.703, 1.915, 12.1], [4.161, 2.634, 6.691], [5.199, 0.071, 7.84], [8.218, 5.172, 5.906], [0.951, 0.298, 6.186], [2.693, 2.35, 6.019], [10.4, 7.28, 5.906], [2.547, 5.174, 7.45], [3.906, 0.121, 8.818], [10.295, 8.749, 9.934], [8.208, 7.57, 8.806], [5.4, 6.366, 7.372], [3.919, 6.022, 5.322], [6.625, 0.3, 8.547], [1.715, 1.569, 8.348], [2.941, 2.165, 10.406], [4.995, 1.237, 6.714], [9.597, 8.398, 8.537], [3.162, 4.442, 8.777], [3.12, 7.67, 7.25], [1.366, 6.71, 5.505], [6.828, 5.293, 11.413], [3.482, 2.88, 19.049], [2.41, 9.863, 23.388], [2.411, 6.365, 23.393], [3.546, 6.594, 14.356], [4.639, 4.719, 19.222], [2.408, 2.862, 23.389], [5.17, 0.672, 16.007], [8.732, 6.383, 19.284], [4.558, 1.114, 19.291], [2.114, 3.261, 15.802], [8.675, 2.707, 19.451], [0.811, 4.615, 17.932], [4.651, 2.023, 14.705], [4.815, 4.615, 21.379], [8.522, 4.438, 17.706], [10.064, 4.621, 21.378], [3.561, 8.114, 22.964], [7.195, 10.374, 16.006], [5.974, 9.782, 19.734], [10.068, 8.113, 21.38], [3.424, 6.37, 19.534], [3.557, 1.113, 22.961], [7.336, 1.116, 21.576], [9.844, 8.159, 19.328], [0.975, 9.863, 21.859], [6.226, 6.365, 21.863], [4.649, 8.065, 19.245], [7.269, 9.74, 18.084], [10.061, 1.12, 21.376], [2.09, 4.615, 21.574], [10.101, 9.867, 23.327], [10.099, 2.868, 23.329], [5.944, 6.375, 19.727], [10.103, 6.365, 23.335], [0.764, 9.846, 19.664], [3.442, 9.895, 19.473], [2.087, 9.854, 17.951], [9.823, 4.526, 19.272], [7.34, 4.616, 21.573], [0.708, 6.451, 19.73], [3.365, 4.994, 17.423], [0.66, 8.135, 17.764], [4.811, 1.114, 21.379], [7.662, 6.364, 23.392], [4.852, 9.866, 23.337], [4.73, 9.431, 15.286], [7.183, 2.971, 17.993], [8.807, 1.115, 22.961], [0.91, 1.119, 17.764], [4.852, 6.362, 23.332], [8.811, 8.114, 22.963], [2.095, 8.114, 21.573], [3.557, 4.612, 22.963], [7.659, 2.867, 23.39], [7.342, 8.113, 21.575], [6.222, 2.866, 21.863], [7.661, 9.864, 23.39], [9.95, 1.145, 19.24], [0.704, 2.823, 19.707], [6.223, 9.864, 21.864], [1.363, 6.44, 15.971], [8.717, 9.96, 19.479], [0.972, 2.865, 21.86], [8.608, 1.172, 17.321], [8.809, 4.615, 22.962], [2.086, 1.114, 21.572], [1.926, 2.914, 17.714], [0.974, 6.366, 21.863], [3.56, 0.809, 17.343], [1.969, 6.434, 18.072], [4.817, 8.12, 21.382], [4.849, 2.864, 23.331], [2.948, 6.327, 11.384], [8.677, 8.28, 17.58], [6.05, 1.002, 17.951], [10.043, 9.116, 14.986], [7.429, 6.305, 17.701], [3.205, 8.443, 14.685], [4.993, 4.345, 15.07], [5.388, 3.075, 15.223], [3.23, 8.109, 17.64], [3.121, 4.927, 15.391], [6.039, 4.703, 17.783], [8.651, 1.363, 14.863], [10.917, 0.786, 14.644], [8.438, 6.379, 15.953], [0.56, 10.027, 15.112], [6.101, 8.077, 17.78], [9.746, 1.216, 14.07], [8.201, 0.82, 16.029], [6.412, 2.622, 16.056], [5.941, 2.912, 19.69], [9.675, 1.472, 12.716], [10.045, 7.448, 16.048]]}, "run_times": ["melt and quench of 2 cells with the learned potential PET-MAD, 64 runs (166 atoms): 2,030 to 6,661 s each on 4 vCPUs (AMD EPYC, Intel Xeon).", "r²SCAN relaxation, 127 runs (166 atoms): 93 to 760 s each on 16 vCPUs (AMD EPYC, Intel Xeon).", "HSE06 single point, 4 runs (166 atoms): 392 to 608 s each on 16 vCPUs (AMD EPYC)."]}